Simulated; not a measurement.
{"material": "ErAs on BeTe(110)", "family": "semiconductors under one contact", "design": {"semiconductor": "BeTe", "face": "(110)", "contact": "ErAs"}, "name": "ErAs on BeTe(110)", "semiconductor": "BeTe", "semiconductor_face": "(110)", "contact": "ErAs", "contact_structure": "rock salt", "contact_space_group": "Fm-3m", "spin": "none, so any magnetic order is left out", "terminating_element": null, "segregated_element": null, "method": "Periodic cells of alternating semiconductor and contact, each with two interfaces and its own orientation of the contact, which takes the strain. The learned potential PET-MAD chose each cell's endings and arrangement. Our DFT code then relaxed all but the semiconductor's middle in r²SCAN (PAW, 480 eV). A barrier joins r²SCAN's Fermi level to the bulk's HSE06 band edges through the electrostatic potential in that middle, with spin–orbit coupling in the valence edge. It and the interface energy are means of the cell's two interfaces. The interface energy is against the bulk semiconductor and the strained contact, whose strain energy is the learned potential's, at the chemical potentials given, which are in the middle of any range that is left free, and against the pure element for any added atoms. That with no reservoir has each cell at the potentials that favour it least, of those that the two crystals allow. A relaxation has settled once its forces are under 0.12 eV/Å and the next step promises under 0.03 eV, or once they are under 0.35 eV/Å and two steps have gained under 0.03 eV.", "check_against_measurements": {"summary": "The calculated electron barriers were compared with 84 published values, for cleanly laid metals and a few silicides on 16 semiconductors, and their difference between two semiconductors under one contact was 0.42 eV off (root mean square), or 0.38 eV without two partly finished cases. Diamond, SiC, GaN and ZnO were then set aside, as their barriers had been 0.6 to 1.2 eV off in separate checks of changing the contact, and on the other eleven it was 0.30 eV off, against 0.58 eV for predicting none, with barriers that were 0.16 eV too low on average, and nearly 0.4 eV on ZnS, ZnTe and CdTe. The difference between two contacts on one III–V crystal was worse than predicting none, and so was that between two nitrides or other such compounds on Si or Ge. On Ge, counting a later comparison, six of the seven contacts that were calculated under 0.35 eV measure 0.49 to 0.60. The ordered alloys, InAs, GaSb, AlSb, AlP, BP, BAs, BeTe, CdSe, the polar faces of CdS, compound contacts on any of these but Si and Ge, hole barriers, interface energies and the effect of changing the face are unchecked.", "properties": {"electron barrier": {"bar": "missed, with an error in a change of 0.42 eV, against a bar of 0.40 and 1.50 for predicting no change, once two partly finished cases are counted", "least_change_taken_as_resolved": "0.45 eV"}}, "failed": {"a barrier's change between two contacts on one III–V crystal": "an error in a change of 0.22 eV, against a bar of 0.40 and 0.17 for predicting no change", "a barrier's change between two nitrides or other such compounds on Si or Ge": "an error in a change of 0.36 eV, against a bar of 0.40 and 0.26 for predicting no change"}}, "known_limit": "Where our DFT code holds a lanthanide's 4f shell in the core, it uses pslibrary's PAW files with an added f projector. That projector was set by agreement with VASP, so a repeat in VASP isn't wholly independent.", "notes": ["arsenic's chemical potential is against its layers as r²SCAN relaxed them, which lie much further apart than in grey arsenic", "the 4f electrons of Er are held in the core, as for a trivalent atom", "every interface is clean and at 0 K; the search lets the outer 3 to 4 Å of each crystal mix, which for a reactive metal can take up most or all of the contact, as that may be only 11 Å thick", "the search is short and can miss the lowest arrangement, and the barriers have no image lowering or band bending", "the k-mesh is shifted to leave out the zone's centre, so states at a band's very edge aren't sampled; a negative barrier means that the Fermi level lies in the band, and its size is rough", "VASP supplied the band edges' small steps from the k-mesh to the true extrema, and the spin–orbit shift", "the learned potential was given Y in place of Er"], "caution": "Some of these results are doubtful; see the notes after them.", "electron_barrier_eV": 0.73, "hole_barrier_eV": 1.68, "hse06_band_gap_eV": 2.41, "interface_energy_J_per_m2": -0.21, "interface_energy_with_no_reservoir_J_per_m2": 0.99, "values_are": "means over the cells", "cells_without_a_result": 0, "barrier_standard_error_eV": 0.26, "barrier_standard_error_is": "from the difference between a cell's two interfaces", "chemical_potentials_against_the_elements_eV": {"Be": -0.47, "Te": -0.47, "Er": -1.8, "As": -1.8}, "cells": [{"contact_face": "(110)", "contact_strains_percent": [-1.5, -1.5], "area_angstrom2": 45.3, "formula": "As11Be22Er14Te25", "electron_barrier_eV": 0.73, "hole_barrier_eV": 1.68, "interface_energy_J_per_m2": -0.21, "rough_electron_barriers_at_the_semiconductors_upper_and_lower_faces_from_the_field_in_its_middle_eV": [0.47, 0.99], "k_mesh": [4, 4, 1], "largest_force_eV_per_angstrom": 0.109, "relaxation_settled": true, "thickest_mixed_layer_angstrom": 0.0, "contact_atoms": 25, "contact_atoms_over_3.6_angstrom_from_the_semiconductors": 16, "structure_from_the_learned_potential": {"lattice_angstrom": [[4.002, 5.66, 0.0], [-4.002, 5.66, 0.0], [-0.012, 5.491, 37.285]], "species": ["As", "As", "Er", "Er", "Er", "Er", "As", "Te", "Be", "Te", "Te", "Be", "Be", "Be", "Te", "Te", "Te", "Te", "Be", "Be", "Te", "Te", "Be", "Be", "Te", "Te", "Be", "Be", "Te", "Te", "Be", "Be", "Te", "Te", "Be", "Be", "Te", "Te", "Be", "Be", "Te", "Te", "Be", "Be", "Te", "Te", "Be", "Be", "Be", "Be", "Te", "Te", "Te", "Te", "Er", "Er", "As", "As", "Er", "Er", "Er", "Er", "As", "As", "Er", "Er", "As", "As", "Er", "Er", "As", "As"], "cartesian_positions_angstrom": [[2.021, 7.495, -14.412], [-2.009, 7.495, -14.412], [1.97, 4.667, -14.429], [-1.956, 4.668, -14.427], [0.004, 7.347, -12.45], [0.004, 1.923, -12.38], [0.008, 4.64, -12.261], [0.006, 10.257, -12.104], [0.004, 5.466, -10.139], [-1.975, 7.087, -9.986], [1.984, 7.088, -9.985], [0.004, 11.326, -9.897], [-2.0, 8.502, -7.976], [2.003, 8.502, -7.976], [0.002, 4.227, -8.045], [0.002, 9.884, -7.982], [-2.001, 7.075, -6.004], [2.001, 7.075, -6.004], [-4.002, 5.66, -6.004], [0.0, 5.66, -6.004], [0.0, 9.905, -4.002], [0.0, 4.245, -4.002], [-2.001, 8.49, -4.002], [-2.001, 2.83, -4.002], [-2.001, 7.075, -2.001], [2.001, 7.075, -2.001], [0.0, 0.0, -2.001], [0.0, 5.66, -2.001], [0.0, 9.905, 0.0], [0.0, 4.245, 0.0], [2.001, 2.83, 0.0], [-2.001, 2.83, 0.0], [-2.001, 7.075, 2.001], [2.001, 7.075, 2.001], [-4.002, 5.66, 2.001], [0.0, 5.66, 2.001], [0.0, 9.905, 4.002], [0.0, 4.245, 4.002], [2.001, 2.83, 4.002], [-2.001, 2.83, 4.002], [-2.001, 7.075, 6.004], [2.001, 7.075, 6.004], [-4.002, 5.66, 6.004], [0.0, 5.66, 6.004], [-0.002, 9.876, 7.998], [-0.003, 4.216, 7.998], [-2.004, 8.494, 7.976], [1.998, 8.493, 7.976], [-0.002, 11.297, 9.917], [-0.003, 5.636, 9.918], [-2.005, 7.099, 10.033], [1.998, 7.099, 10.033], [-0.008, 10.098, 12.113], [-0.008, 4.438, 12.114], [-0.005, 7.275, 12.556], [-0.005, 1.615, 12.556], [1.997, 7.327, 14.507], [-2.005, 7.327, 14.507], [-2.008, 4.5, 14.574], [1.998, 4.5, 14.574], [-0.004, 1.66, 16.624], [-0.004, 7.321, 16.624], [-0.004, 4.492, 16.592], [-0.004, 10.152, 16.597], [1.991, 4.49, 18.703], [-1.998, 4.49, 18.703], [1.998, 7.322, 18.691], [-2.007, 7.322, 18.691], [-0.004, 1.668, 20.77], [-0.005, 7.314, 20.765], [-0.004, 4.493, 20.811], [-0.005, 10.153, 20.775]]}, "structure_relaxed_in_r2scan": {"lattice_angstrom": [[4.002, 5.66, 0.0], [-4.002, 5.66, 0.0], [-0.008, 5.501, 37.046]], "species": ["As", "As", "Er", "Er", "Er", "Er", "As", "Te", "Be", "Te", "Te", "Be", "Be", "Be", "Te", "Te", "Te", "Te", "Be", "Be", "Te", "Te", "Be", "Be", "Te", "Te", "Be", "Be", "Te", "Te", "Be", "Be", "Te", "Te", "Be", "Be", "Te", "Te", "Be", "Be", "Te", "Te", "Be", "Be", "Te", "Te", "Be", "Be", "Be", "Be", "Te", "Te", "Te", "Te", "Er", "Er", "As", "As", "Er", "Er", "Er", "Er", "As", "As", "Er", "Er", "As", "As", "Er", "Er", "As", "As"], "cartesian_positions_angstrom": [[2.017, 7.485, -14.358], [-2.006, 7.485, -14.358], [1.967, 4.655, -14.403], [-1.955, 4.656, -14.404], [0.006, 7.325, -12.484], [0.005, 1.908, -12.431], [0.005, 4.614, -12.207], [0.005, 10.233, -12.071], [0.004, 5.493, -10.144], [-1.981, 7.105, -9.988], [1.989, 7.105, -9.988], [0.004, 11.348, -9.921], [-2.0, 8.504, -8.002], [2.004, 8.504, -8.002], [0.002, 4.242, -8.024], [0.002, 9.905, -7.98], [-2.001, 7.075, -6.004], [2.001, 7.075, -6.004], [-4.002, 5.66, -6.004], [0.0, 5.66, -6.004], [0.0, 9.905, -4.002], [0.0, 4.245, -4.002], [-2.001, 8.49, -4.002], [-2.001, 2.83, -4.002], [-2.001, 7.075, -2.001], [2.001, 7.075, -2.001], [0.0, 0.0, -2.001], [0.0, 5.66, -2.001], [0.0, 9.905, 0.0], [0.0, 4.245, 0.0], [2.001, 2.83, 0.0], [-2.001, 2.83, 0.0], [-2.001, 7.075, 2.001], [2.001, 7.075, 2.001], [-4.002, 5.66, 2.001], [0.0, 5.66, 2.001], [0.0, 9.905, 4.002], [0.0, 4.245, 4.002], [2.001, 2.83, 4.002], [-2.001, 2.83, 4.002], [-2.001, 7.075, 6.004], [2.001, 7.075, 6.004], [-4.002, 5.66, 6.004], [0.0, 5.66, 6.004], [-0.0, 9.893, 8.006], [-0.0, 4.232, 8.006], [-2.002, 8.488, 8.02], [2.001, 8.488, 8.02], [-0.001, 11.304, 9.971], [-0.001, 5.643, 9.972], [-2.002, 7.096, 10.042], [2.0, 7.096, 10.042], [-0.001, 10.1, 12.135], [-0.001, 4.44, 12.136], [-0.002, 7.283, 12.617], [-0.002, 1.623, 12.617], [1.999, 7.332, 14.502], [-2.003, 7.332, 14.502], [-2.004, 4.504, 14.588], [2.001, 4.504, 14.588], [-0.002, 1.667, 16.585], [-0.002, 7.327, 16.586], [-0.002, 4.496, 16.533], [-0.002, 10.156, 16.537], [1.994, 4.495, 18.601], [-1.998, 4.495, 18.601], [2.0, 7.324, 18.605], [-2.004, 7.324, 18.605], [-0.002, 1.667, 20.604], [-0.002, 7.319, 20.603], [-0.002, 4.492, 20.69], [-0.002, 10.154, 20.651]]}}], "notes_on_the_results": {"notes": ["in cell 1 the two interfaces together are rich in the semiconductor's anions, as the search could choose among a face's endings and add atoms; a real contact with fewer to draw on could have another barrier", "a negative interface energy may mean that the two crystals gain by reacting, or may come from where a free chemical potential was put in its range. The barrier is that of the arrangements found, and another search could give a different one", "the search could add or remove atoms at the chemical potentials given, as if from a reservoir, and the interface energy includes what that gained; had the two crystals been their only source, with pure elements left over, the same cells would give 0.99 J/m², or less if those elements reacted in turn"]}, "run_times": ["structure search with the learned potential PET-MAD, 3 runs (72 to 118 atoms): 264 to 619 s each on 16 vCPUs (AMD EPYC, Intel Xeon).", "r²SCAN relaxation in our DFT code (72 atoms): 46 s on 16 vCPUs (AMD EPYC).", "r²SCAN single point in our DFT code (72 atoms): 340 s on 16 vCPUs (AMD EPYC)."]}